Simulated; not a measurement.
{"formula": "Sr4NiCoFe2O12", "space_group": "Cm", "property": "relaxed structure and formation energy", "method": {"name": "r²SCAN+U (U = 2.4 eV on Ni, 2.3 eV on Co and 2.5 eV on Fe)", "program": "dft", "known_error": "On oxides and halides with a U in our tests, it missed measured formation enthalpies by 0.03 eV per atom and volumes by 1% on average. Its competing phases and elements may have used any of our builds. Put on one zero, their energies agreed within 0.13 meV per atom in nine of ten, but about one magnetic run in fifty ended in another state."}, "notes": ["A learned potential took the relaxation's first steps, and DFT finished it. No distortion of lower symmetry was looked for, except any that an order of spins or orbitals brings, so the crystal may be unstable against one.", "The hull is built from a list of measured and predicted phases of these elements, in the same method. Most of those were relaxed by a learned potential and then loosely by DFT, which in a few left the potential's cell as it was.", "The energies of the metals with a U, and of O₂, F₂ and Cl₂, each have a shift that is fitted to measured formation enthalpies.", "The states at the Fermi level are averaged over about 0.1 eV.", "A label such as Sr1 counts that element's sites, in the structure's order.", "r²SCAN+U can choose the wrong magnetic order, or give one to a crystal that really has none.", "With a U, an order of the d orbitals can distort a crystal far more than it really does."], "caution": "Some of these results are doubtful; see the notes after them.", "values": {"formation_energy_eV_per_atom": -2.028, "energy_above_hull_meV_per_atom": 47, "band_gap_eV": 0.0, "states_at_fermi_level_per_eV_per_atom": 0.2, "unenhanced_sommerfeld_coefficient_mJ_per_K2_per_mol_of_atoms": 0.48, "density_g_per_cm3": 5.68, "volume_Å3_per_atom": 11.28, "magnetic_order": "ferromagnetic", "kind_of_order_is_decided_in_this_method": true, "net_moment_μB_per_formula_unit": 11.09, "dimensions_of_bonding": 3, "is_polar": true, "nearest_neighbours_Å": {"Co–O": 1.79, "Fe–O": 1.85, "Ni–O": 1.92, "Sr–O": 2.65}, "neighbours": {"Sr1, Sr2, Sr3 and Sr4": "12 O at 2.65 to 2.84 Å [SrO₁₂ cuboctahedron]", "Ni": "6 O (3 at 1.92, 2 at 1.96 and 1 at 1.97 Å) [NiO₆ octahedron]", "Co": "6 O at 1.79 to 2.02 Å [CoO₆ octahedron, uneven bonds]", "Fe1 and Fe2": "6 O at 1.85 to 2.01 Å [FeO₆ octahedron]", "O1 and O5": "1 Fe at 1.87 Å, 1 Ni at 1.92 to 1.96 Å (Fe–O–Ni 177 to 179°) and 4 Sr at 2.65 to 2.77 Å", "O2 and O7": "1 Co at 1.79 to 1.93 Å, 1 Ni at 1.92 to 1.97 Å (Co–O–Ni 178 to 179°) and 4 Sr at 2.66 to 2.74 Å", "O3 and O8": "1 Co at 1.81 to 2.02 Å, 1 Fe at 1.85 to 2.01 Å (Co–O–Fe 175 to 177°) and 4 Sr at 2.67 to 2.84 Å", "O4 and O6": "2 Fe at 1.88 to 1.94 Å (177 to 179° apart) and 4 Sr at 2.69 to 2.76 Å"}, "shortest_distances_of_other_pairs_Å": {"Sr–Co": 3.27, "Sr–Fe": 3.28, "Sr–Ni": 3.3, "Sr–Sr": 3.75, "Ni–Co": 3.76, "Ni–Fe": 3.79, "Co–Fe": 3.81, "Fe–Fe": 3.83}, "lowest_mixture_of_other_formulas": [{"formula": "Sr4Fe3O10", "space_group": "I4/mmm", "share_of_atoms": 0.425, "formation_energy_eV_per_atom": -2.356, "structure_is_from": "Alexandria"}, {"formula": "SrNiCo2O6", "space_group": "C2/m", "share_of_atoms": 0.25, "formation_energy_eV_per_atom": -1.582, "structure_is_from": "our own calculations"}, {"formula": "SrFeO3", "space_group": "Pm-3m", "share_of_atoms": 0.125, "formation_energy_eV_per_atom": -2.236, "structure_is_from": "the Materials Project"}, {"formula": "SrNiO3", "space_group": "Pnma", "share_of_atoms": 0.125, "formation_energy_eV_per_atom": -1.87, "structure_is_from": "our own calculations"}, {"formula": "SrO2", "space_group": "C2/c", "share_of_atoms": 0.075, "formation_energy_eV_per_atom": -2.196, "structure_is_from": "OQMD"}], "energy_above_that_mixture_meV_per_atom": 47}, "structure": {"cell": {"a": 9.358, "b": 5.439, "c": 9.347, "beta": 108.57}, "sites": [["Sr", "2a", 0, 0, 0], ["Sr", "2a", 0.2452, 0, 0.7514], ["Sr", "2a", 0.4952, 0, 0.4964], ["Sr", "2a", 0.7497, 0, 0.2447], ["Ni", "2a", 0.3757, 0, 0.124], ["Co", "2a", 0.6227, 0, 0.8756], ["Fe", "2a", 0.1229, 0, 0.3699], ["Fe", "2a", 0.8716, 0, 0.6224], ["O", "2a", 0.2529, 0, 0.2538], ["O", "2a", 0.5041, 0, 0.9929], ["O", "2a", 0.7328, 0, 0.748], ["O", "2a", 0.9945, 0, 0.497], ["O", "4b", 0.0035, 0.2462, 0.2502], ["O", "4b", 0.245, 0.2512, 0.5007], ["O", "4b", 0.2506, 0.2483, 0.998], ["O", "4b", 0.4873, 0.2577, 0.7454]], "relaxed_in": "r²SCAN+U (U = 2.4 eV on Ni, 2.3 eV on Co and 2.5 eV on Fe)", "before_relaxation": {"source": "a calculated one from the Materials Project", "space_group": "R3m", "cell": {"a": 5.518, "c": 27.111}, "sites": [["Sr", "3a", 0, 0, 0], ["Sr", "3a", 0, 0, 0.2486], ["Sr", "3a", 0, 0, 0.4982], ["Sr", "3a", 0, 0, 0.7494], ["Ni", "3a", 0, 0, 0.1243], ["Co", "3a", 0, 0, 0.3751], ["Fe", "3a", 0, 0, 0.624], ["Fe", "3a", 0, 0, 0.8732], ["O", "9b", 0.1632, 0.8368, 0.3332], ["O", "9b", 0.1642, 0.8358, 0.833], ["O", "9b", 0.1676, 0.8324, 0.5825], ["O", "9b", 0.1719, 0.8281, 0.0805]]}}, "notes_on_the_results": {"notes": ["The crystal's relaxation began in space group R3m with 20 atoms in the primitive cell, and didn't keep that symmetry.", "Through its 12 O, each Sr shares faces with 6 Sr, 1 to 3 Ni, 1 to 3 Co and 2 to 6 Fe, and corners with 12 Sr. Through its 6 O, Ni shares faces with 8 Sr, and corners with 3 Co and 3 Fe. Through its 6 O, Co shares faces with 8 Sr, and corners with 3 Ni and 3 Fe. Through its 6 O, Fe1 shares faces with 8 Sr, and corners with 3 Ni and 3 Fe (Fe–O–Fe 177 to 179°). Through its 6 O, Fe2 shares faces with 8 Sr, and corners with 3 Co and 3 Fe (Fe–O–Fe 177 to 179°).", "The formation energy is relative to fcc Sr (ferromagnetic in r²SCAN, unlike the real metal; the moments lower that metal by about 8 meV per Sr atom), Ni's fitted energy, Co's fitted energy, Fe's fitted energy and O₂'s fitted energy.", "The SrO₂ in the mixture lies 9 meV per atom below a measured form, which is in space group I4/mmm (COD 1010114).", "No other structure of this formula was found to lie lower.", "Occupations of the d shells' natural orbitals, out of 1 for each spin, with U = 2.3 eV on Co and 2.5 eV on Fe and 2.4 eV on Ni: Ni, majority 1.00 × 3, 0.85, 0.84 and minority 1.00, 0.99 × 2, 0.23 × 2; Co, majority 1.00 × 3, 0.90, 0.83 and minority 1.00, 0.40, 0.30 × 2, 0.23; Fe2, majority 1.00 × 3, 0.85, 0.80 and minority 0.33, 0.29, 0.20 × 3; Fe1, majority 1.00 × 3, 0.84, 0.83 and minority 0.31, 0.30, 0.20, 0.19 × 2.", "The electrons with a U may settle in several states, and this is the lowest that a search found in this cell. The orbitals with a U have less symmetry than the starting structure, and the atoms were free to follow.", "The crystal comes out as a metal with its U, which suits insulators: a U favours moments, and an order of charges or orbitals that would open a gap can be missed."]}, "run_times": {"relaxation_and_ground_state": ["The learned potential PET-OMat, first guess at the structure, which DFT may not use (20 atoms): 11 s on 4 vCPUs (Intel Xeon).", "r²SCAN+U single point, 16 runs (20 atoms): from 12 s (24 k-points, spin-polarised, light settings) to 65 s (48 k-points, spin-polarised) on 4 vCPUs (AMD EPYC), summing to 8.3 min.", "r²SCAN+U single point, 35 runs (spin-polarised): from 14 s (20 atoms, 108 k-points, light settings) to 98 s (40 atoms, 54 k-points, light settings) on 16 vCPUs, summing to 22 min.", "r²SCAN+U search for the lowest filling of the orbitals, 3 runs (20 atoms, spin-polarised, light settings): from 20 s (15 k-points) to 17 min (16 k-points) on 4 vCPUs, summing to 23 min.", "r²SCAN+U single point, 2 runs (20 atoms, 49 k-points, spin-polarised): 2.6 min each on 4 vCPUs (AMD EPYC).", "r²SCAN+U single point, 6 runs (spin-polarised): from 2.1 min (20 atoms, 108 k-points, light settings) to 11 min (40 atoms, 60 k-points, light settings) on 16 vCPUs (AMD EPYC), summing to 34 min.", "r²SCAN+U relaxation, 6 runs (spin-polarised): from 67 s (20 atoms, 405 k-points, 4 steps) to 5.4 min (40 atoms, 96 k-points, 10 steps) on 16 vCPUs (AMD EPYC), summing to 12 min.", "r²SCAN+U single point with band energies, 2 runs (20 atoms, 405 k-points, spin-polarised): 68 s (bands at 12 k-points) and 1.7 min (bands at 242 k-points) on 16 vCPUs.", "Together these used 21 vCPU-hours."]}}